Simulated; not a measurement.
{"formula": "C10H10O4", "space_group": "P2_1/c", "property": "effective masses", "method": {"name": "r²SCAN+rVV10 without spin–orbit coupling or phonons, as the bare bands' conductivity masses, averaged over each edge's carriers at 300 K", "program": "The DFT code and BoltzTraP2 26.3.1"}, "notes": ["A carrier's mass is the harmonic mean over directions.", "The distance to the next band is the least at one k-point, among the states within 0.1 eV of the edge.", "Values are capped at 50 mₑ. A heavier mass is only rough, and the interpolation's noise can make it far too light.", "Coordinates of k are in the reciprocal axes of the conventional cell.", "The remaining notes are on the crystal's structure and ground state.", "In a crystal of molecules, the gap in r²SCAN+rVV10 was typically 35 to 45% narrower than by G₀W₀ in our tests."], "caution": "Some of these results are doubtful; see the notes after them.", "structure": {"cell": {"a": 7.191, "b": 5.548, "c": 11.489, "beta": 101.86}, "sites": [["C", "4e", 0.0469, 0.2172, 0.4518], ["C", "4e", 0.0765, 0.5549, 0.116], ["C", "4e", 0.1243, 0.1618, 0.5699], ["C", "4e", 0.3124, 0.7423, 0.259], ["C", "4e", 0.3795, 0.7188, 0.8889], ["H", "4e", 0.0814, 0.116, 0.9121], ["H", "4e", 0.2203, 0.215, 0.1257], ["H", "4e", 0.2644, 0.7237, 0.9371], ["H", "4e", 0.4786, 0.6358, 0.422], ["H", "4e", 0.4556, 0.5483, 0.9026], ["O", "4e", 0.1501, 0.6074, 0.2354], ["O", "4e", 0.3885, 0.6844, 0.6815]], "relaxed_in": "r²SCAN+rVV10", "starting_structure": "a measured one from the Crystallography Open Database"}, "values": {"electron_mass_mₑ": 3.0, "electron_masses_by_direction_mₑ": {"along b": 1.9, "at 4° from c": 2.4, "at 4° from the normal to the bc plane": 16}, "electron_density_of_states_mass_mₑ": 3.3, "effective_density_of_conduction_states_at_300_K_per_cm3": 1.5e+20, "conduction_bottom_at": "zone-boundary point k = (0.5, 0, 0)", "distance_to_the_next_conduction_band_eV": 0.06, "hole_mass_mₑ": 5.9, "hole_masses_by_direction_mₑ": {"along c": 2.7, "along b": 8.0, "normal to the bc plane": "over 50"}, "hole_density_of_states_mass_mₑ": 6.3, "effective_density_of_valence_states_at_300_K_per_cm3": 4e+20, "valence_top_at": "Γ", "distance_to_the_next_valence_band_eV": 0.05}, "ground_state": {"method": "r²SCAN+rVV10", "program": "dft", "energy_above_hull_meV_per_atom": 206, "magnetic_order": "none"}, "notes_on_the_results": {"notes": ["Holes, whose edge lies at Γ: 2.71 mₑ along c, 8.04 along b and 63 normal to the bc plane, with a harmonic mean of 5.89. Their density-of-states mass, with all bands and valleys, is 6.33 mₑ. At the edge's own wavevector, the next band lies 0.25 eV lower. Among the states within 0.1 eV of the edge, that vertical distance falls to about 0.05 eV.", "The remaining notes are on the crystal's structure and ground state.", "Its volume ends 9% smaller and its cell's a ends 7% shorter than in the measured structure from which it began. The calculation leaves out thermal and zero-point expansion."], "on_the_method": {"known_error": "We have no test on crystals of molecules or on bands as narrow as its holes', whose masses depend strongly on the functional, and whose real carriers often hop as small polarons."}}, "run_times": {"this_property": ["r²SCAN+rVV10 single point with band energies, 6 runs (48 atoms, 24 k-points): from 9 s (bands at 26 k-points) to 37 s (bands at 320 k-points) on 16 vCPUs (AMD EPYC), summing to 1.9 min.", "BoltzTraP2, band interpolation and Boltzmann transport (48 atoms, 8 bands, 380 irreducible k-points): 10 s on 4 vCPUs (AMD EPYC).", "Together these used 32 vCPU-minutes."]}}